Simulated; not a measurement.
{"formula": "Ag2GaBSe4", "space_group": "I-4", "property": "spin–orbit splittings at the band edges", "method": {"name": "r²SCAN with spin–orbit coupling", "program": "dft", "known_error": "In our tests on 11 semiconductors with no atom heavier than tellurium, r²SCAN's split-off energies were typically 5% under the measured ones (in Carrier and Wei, arXiv:cond-mat/0403409), while its gaps are usually too narrow, and its spin splittings have had only one test against measurement (Sakano et al., arXiv:1205.3005)."}, "notes": ["The bands, and so the gap, were made self-consistent with spin–orbit coupling, with no atom moved.", "Coordinates of k are in the reciprocal axes of the conventional cell.", "The remaining notes are on the crystal's structure and ground state.", "r²SCAN puts Cu's and Ag's filled d levels too high, so such a compound's gap is typically 0.6 to 1.1 eV too narrow, and can close."], "structure": {"cell": {"a": 5.881, "c": 10.16}, "sites": [["Ag", "2a", 0, 0, 0], ["Ag", "2c", 0, 0.5, 0.25], ["Ga", "2b", 0, 0, 0.5], ["B", "2d", 0, 0.5, 0.75], ["Se", "8g", 0.1934, 0.2787, 0.6365]], "relaxed_in": "r²SCAN", "starting_structure": "a calculated one from the Alexandria database"}, "values": {"r²SCAN_gap_without_the_coupling_eV": 1.34, "r²SCAN_gap_with_the_coupling_eV": 1.32, "valence_top_at": "near k = (0.06, 0, 0)", "conduction_bottom_at": "Γ", "valence_spin_splitting_meV": 69, "valence_spin_splitting_coefficient_α_eV_Å": 0.5, "conduction_spin_splitting_meV": 0, "conduction_spin_splitting_coefficient_α_eV_Å": "under 0.05"}, "ground_state": {"method": "r²SCAN", "program": "dft", "energy_above_hull_meV_per_atom": 29, "magnetic_order": "none"}, "notes_on_the_results": {"notes": ["Without the coupling, neither edge is a threefold level that lies clear of the other bands, so no split-off energy is given.", "Spins at the valence edge: the band's two branches lie 69 meV apart. The edge lies 0.067 Å⁻¹ from Γ, where time reversal makes them meet, and 14 meV higher than the band there. Near Γ they part by 2αk, with a linear coefficient α of 0.50 eV Å across [0 0 1] and next to nothing along it. The spins turn the opposite way to k as k goes round the point, in Dresselhaus's pattern. Their component along any one axis makes up at most 50% of their squared length, with each direction of k weighted by its splitting squared.", "Spins at the conduction edge: the band's two branches lie within 1 meV of each other. Near Γ they have no splitting that is linear in k, or one with a coefficient under 0.05 eV Å."]}, "run_times": {"this_property": ["r²SCAN+SOC single point with band energies (8 atoms, 4×4×4 k-mesh, with a search for the band edges): 2.7 min on 16 vCPUs (Intel Xeon)."]}}